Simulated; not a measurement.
{"formula": "CsBiBe2Cl8", "space_group": "R-3", "property": "relaxed structure and formation energy", "method": {"name": "r²SCAN+rVV10", "program": "dft"}, "notes": ["The values with spin–orbit coupling rest on a further run, with no atom moved. All the others leave it out. In our tests on four compounds of Pb, formation energies lay 0.12 eV per atom below measured enthalpies on average without the coupling, and 0.03 below with it.", "The hull is built from a list of measured and predicted phases of these elements, in the same method. Most of those were relaxed by a learned potential and then loosely by DFT, which in a few left the potential's cell as it was.", "Without spin–orbit coupling, which lowers free atoms of Tl, Pb, Bi and Po, the cohesive energy is too high.", "A label such as Cl1 counts that element's sites, in the structure's order.", "The formation energy is relative to bcc Cs, rhombohedral Bi, hcp Be and Cl₂ molecules.", "Our list of phases has no other structure of this formula, so none was compared.", "Without spin–orbit coupling, the gap in r²SCAN+rVV10 of a compound of Pb, Bi or Po can be far wider than the real one, as it is in PbTe and Bi₂Te₃.", "With spin–orbit coupling a gap in r²SCAN+rVV10 is usually too narrow, so it needn't be nearer the real one than the gap without."], "caution": "Some of these results are doubtful; see the notes after them.", "values": {"formation_energy_eV_per_atom": -1.673, "energy_above_hull_meV_per_atom": 24, "cohesive_energy_eV_per_atom": 3.47, "band_gap_eV": 3.92, "gap_is_direct": false, "least_direct_gap_eV": 3.97, "density_g_per_cm3": 3.48, "volume_Å3_per_atom": 25.59, "magnetic_order": "none", "formation_energy_with_spin_orbit_eV_per_atom": -1.636, "band_gap_with_spin_orbit_eV": 2.67, "least_direct_gap_with_spin_orbit_eV": 2.67, "dimensions_of_bonding": 3, "is_polar": false, "nearest_neighbours_Å": {"Be–Cl": 1.93, "Bi–Cl": 2.73, "Cs–Cl": 3.6}, "neighbours": {"Cs": "12 Cl (6 at 3.60 and 6 at 3.65 Å) [CsCl₁₂ cuboctahedron]", "Bi": "6 Cl at 2.73 Å [BiCl₆ octahedron]", "Be": "4 Cl (1 at 1.93 and 3 at 2.07 Å) [BeCl₄ tetrahedron]", "Cl1": "1 Be at 1.93 Å and 3 Cs at 3.60 Å", "Cl2": "1 Be at 2.07 Å, 1 Bi at 2.73 Å and 1 Cs at 3.65 Å"}, "lowest_mixture_of_other_formulas": [{"formula": "CsBi2Cl7", "space_group": "Pnma", "share_of_atoms": 0.417, "formation_energy_eV_per_atom": -1.507, "structure_is_by_analogy": true}, {"formula": "CsBe2Cl5", "space_group": "C2", "share_of_atoms": 0.333, "formation_energy_eV_per_atom": -1.927, "structure_is_by_analogy": true}, {"formula": "BeCl2", "space_group": "I4_1/acd", "share_of_atoms": 0.25, "formation_energy_eV_per_atom": -1.707, "structure_is_from": "the Materials Project"}], "energy_above_that_mixture_meV_per_atom": 24}, "structure": {"cell": {"a": 6.207, "c": 27.611}, "sites": [["Cs", "3a", 0, 0, 0], ["Bi", "3b", 0, 0, 0.5], ["Be", "6c", 0, 0, 0.2507], ["Cl", "6c", 0, 0, 0.3207], ["Cl", "18f", 0.0169, 0.3201, 0.7757]], "relaxed_in": "r²SCAN+rVV10", "before_relaxation": {"source": "a calculated one from the Alexandria database", "space_group": "R-3", "cell": {"a": 6.284, "c": 31.154}, "sites": [["Cs", "3a", 0, 0, 0], ["Bi", "3b", 0, 0, 0.5], ["Be", "6c", 0, 0, 0.2417], ["Cl", "6c", 0, 0, 0.3044], ["Cl", "18f", 0.0084, 0.3144, 0.7807]]}}, "notes_on_the_results": {"notes": ["DFT reaches this structure both by itself and after a learned potential has taken the relaxation's first steps. No distortion of lower symmetry was looked for, except any that an order of spins or orbitals brings, so the crystal may be unstable against one.", "The crystal's relaxation moved far from the starting structure.", "Through its 6 Cl, Bi shares corners with 6 Be. Through its 4 Cl, Be shares corners with 3 Bi. That count leaves out Cs.", "No moments survive from a start with parallel spins.", "The band gap is indirect, from the zone-boundary point k = (0, 0, 1.5) to the zone-boundary point k = (0.5, 0, 0.5). The least direct gap lies at the zone-boundary point k = (0, 0, 1.5). Here k is in the reciprocal axes of the conventional cell."], "on_the_method": {"known_error": "On compounds with a large volume per atom in our tests, it missed measured formation enthalpies by 0.06 eV per atom and volumes by 1.7% on average. Its competing phases and elements may have used any of our builds. Put on one zero, their energies agreed within 0.13 meV per atom in nine of ten, but about one magnetic run in fifty ended in another state."}}, "run_times": {"relaxation_and_ground_state": ["The learned potential PET-MAD, first guess at the structure, which DFT may not use (12 atoms): 12 s on 4 vCPUs (Intel Xeon).", "r²SCAN+rVV10 single point, 3 runs (12 atoms): from 8 s (25 k-points) to 14 s (32 k-points, spin-polarised) on 4 vCPUs (Intel Xeon), summing to 34 s.", "r²SCAN+rVV10 single point (12 atoms, 196 k-points): 6 s on 16 vCPUs (Intel Xeon).", "r²SCAN+rVV10 relaxation (12 atoms, 32 k-points, 7 steps): 14 s on 16 vCPUs (Intel Xeon).", "r²SCAN+rVV10 relaxation, 2 runs (12 atoms, 25 k-points): 11 s (2 steps) and 18 s (7 steps) on 4 vCPUs (Intel Xeon).", "r²SCAN+rVV10 single point with band energies, 2 runs (12 atoms, 32 k-points): 6 s (bands at 51 k-points) and 9 s (bands at 63 k-points) on 16 vCPUs.", "r²SCAN+rVV10 single point with band energies (12 atoms, 32 k-points, bands at 15 k-points): 13 s on 4 vCPUs (Intel Xeon).", "r²SCAN+rVV10+SOC single point with band energies, 2 runs (12 atoms, 25 k-points): 10 s (bands at 8 k-points) and 10 s (with a search for the band edges over many further k-points) on 16 vCPUs (Intel Xeon).", "Together these used 21 vCPU-minutes."]}}